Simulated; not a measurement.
{"formula": "Rb3OI", "space_group": "P6_3/mmc", "property": "lattice thermal conductivity", "of": {"temperature_K": 300}, "method": {"name": "the phonons' Boltzmann equation with three-phonon, four-phonon and isotope scattering, and wave-like tunnelling between branches, on forces from r²SCAN+rVV10", "program": "The DFT code, phono3py 4.13 and FourPhonon 1.3, with our own scripts for the force constants", "known_error": "In our tests near 300 K, some in PBEsol, crystals that were too anharmonic for this method or had imaginary modes came out at 0.3 to 4 times the measured value."}, "notes": ["The crystal is taken as perfectly ordered, and any mixing of its elements on one kind of site, as in a solid solution, would usually lower the conductivity, and greatly if their masses differ widely.", "An element's sites are numbered in the order in which the structure lists them.", "Wavevectors q are in the reciprocal axes of the conventional cell.", "The values leave out spin–orbit coupling."], "caution": "Some of these results are doubtful; see the notes after them.", "values": {"conductivity_W_per_m_K": null}, "structure": {"cell": {"a": 7.791, "c": 19.531}, "sites": [["Rb", "6h", 0.4833, 0.9666, 0.25], ["Rb", "12k", 0.166, 0.332, 0.0812], ["O", "2a", 0, 0, 0], ["O", "4f", "1/3", "2/3", 0.1599], ["I", "2b", 0, 0, 0.25], ["I", "4f", "1/3", "2/3", 0.5854]], "relaxed_in": "r²SCAN+rVV10", "starting_structure": "a calculated one from the Materials Project"}, "ground_state": {"method": "r²SCAN+rVV10", "program": "dft", "energy_above_hull_meV_per_atom": 0, "magnetic_order": "none"}, "notes_on_the_results": {"notes": ["The conductivity isn't settled, since in displacements as large as thermal motion's at 300 K the cubic forces are 30.4% of the harmonic ones, and we trust force constants of the lattice at rest only up to 30%. The fitted force constants give no imaginary phonon.", "Its phonons' widths are on average 12.4% of their frequencies, where we trust this perturbation theory only up to 8%. Without four-phonon scattering, whose calculated rates are unsure once they are so high, the mean width would be 6.9%. The solution itself came to 0.32 W/(m K), as a mean over directions. That and the figures below may be far off, and count as no values. In our tests, crystals that were too anharmonic mostly came out at 0.4 to 0.9 times their measured conductivities, but CuI at 4 times. The force constants were fitted to the forces in 44 randomly displaced supercells, with Born charges found by perturbation theory with r²SCAN.", "By direction, the solution came to 0.29 W/(m K) in the plane of a and b, and 0.38 along c.", "The heat capacity is 1.17 MJ/(m³ K). In displacements as large as classical thermal motion's, the cubic forces are 30% of the harmonic ones. The strongest bonds set that figure, which says little of a loosely held atom. Over all the modes, most of which carry little heat, the phonons' widths are on average 12.4% of their frequencies, and would be 6.9% without four-phonon scattering. Four-phonon collisions make 23% of the scattering of those that carry the heat.", "Half of the heat is carried by phonons below 27 cm⁻¹, and nine tenths below 236, in a spectrum that reaches 320 and whose widest gap runs from 140 to 195. Half is carried by free paths of over 2.0 nm, in modes that hold 1.8% of the heat capacity. Half is carried by phonons that are faster than 1.4 km/s, and half by those that live longer than 1.9 ps. These medians follow whichever modes still carry the heat, so more scattering can raise them.", "By frequency, in steps of 50 cm⁻¹ from zero, the shares of the heat are 65, 9, 11, 0, 9 and 6%. By branch, counted from the lowest at each wavevector, the first 6 carry 14, 15, 15, 3, 4 and 1%, and the other 84 together 47%.", "These are the 8 modes with the largest shares of the heat on this mesh of 147 wavevectors, each with its number of equivalent wavevectors, its frequency, speed and lifetime, and their joint share: branch 3 at q = (1/7, 0, 0), ×6, 19 cm⁻¹, 2.6 km/s, 5.5 ps, 7.7%; branch 2 at q = (1/7, 0, 1/3), ×12, 14 cm⁻¹, 1.5 km/s, 8.0 ps, 6.0%; branch 3 at q = (0, 0, 1/3), ×2, 16 cm⁻¹, 2.7 km/s, 11 ps, 5.0%; branch 1 at q = (1/7, 0, 0), ×6, 11 cm⁻¹, 1.5 km/s, 10 ps, 4.7%; branch 1 at q = (1/7, 0, 1/3), ×12, 14 cm⁻¹, 1.4 km/s, 5.0 ps, 3.6%; branch 5 at q = (1/7, 0, 1/3), ×12, 24 cm⁻¹, 2.0 km/s, 2.1 ps, 3.0%; branch 2 at q = (1/7, 0, 0), ×6, 11 cm⁻¹, 1.5 km/s, 5.7 ps, 2.8%; branch 2 at q = (1/7, 1/7, 1/3), ×12, 20 cm⁻¹, 1.4 km/s, 3.0 ps, 1.6%. The modes nearest Γ also stand for the longer waves that the mesh misses, so their shares, and those of the lowest frequencies, depend on the mesh. The four-phonon rates are sampled at random, so the lifetime and share of a mode that is scattered mostly that way can be far off.", "It would be 24% higher without four-phonon scattering, 1% higher with one isotope of each element, and the same by relaxation times, which treat every collision as resisting the flow. Tunnelling between modes gives 53% of it, or 0.17 W/(m K), which is left out of the shares of the heat above. Our own correction for the longest sound waves, which phono3py's mesh samples poorly, gives 7% of the conductivity. In grains of 100 nm, whose walls scatter every phonon, it is 0.31 W/(m K), or 97% as much. That includes 0.17 W/(m K) of tunnelling, which was calculated again with the walls' scattering added to the modes' widths. Of the heat in those grains, tunnelling aside, half is carried below 30 cm⁻¹ and nine tenths below 236, and the lowest three branches carry 41%. With tunnelling, the conductivity within such a grain is 0.28 W/(m K) along a, 0.28 along b and 0.37 along c. Tunnelling isn't calculated again for the mean values without four-phonon scattering and with one isotope of each element, but is held at 0.17 W/(m K).", "By the fitted force constants, the lowest optical mode at Γ is 21 cm⁻¹, moving the atoms mostly perpendicular to c, with 71% of its kinetic energy on Rb (67% on Rb2) and 27% on I (27% on I2); and the lowest mode of the waves that double the cell, at A, is 13 cm⁻¹, moving the atoms mostly perpendicular to c, with 65% of its kinetic energy on Rb (49% on Rb2 and 17% on Rb1) and 31% on I (23% on I2). Under 40 cm⁻¹ the fit can be off by tens of cm⁻¹, and can hide a weak instability. A mode can be low because its atoms are heavy, so these shares needn't show which atom is held most loosely.", "At 300 K its phonons are strongly damped. Heat then also shifts their frequencies, which is left out, and can change the value by a third or more.", "A separate calculation of its harmonic spectrum, by frozen waves, found no imaginary mode at its own wavevectors.", "The remaining notes are on the crystal's structure and ground state.", "At its size, the gap in r²SCAN+rVV10 is typically 20 to 40% too narrow, by our tests, and can be under half the real one."]}, "run_times": {"this_property": ["Drawing of randomly displaced supercells: 2 s on 4 vCPUs (AMD EPYC).", "r²SCAN+rVV10 single point, 48 runs: from 24 s (90 atoms, 3 k-points) to 3.8 min (150 atoms, 2×2×2 k-mesh) on 16 vCPUs (AMD EPYC), summing to 46 min.", "r²SCAN DFPT permittivity and Born charges with their ground state (30 atoms, 32 k-points, further k-points of its own for the field's response): 81 s on 16 vCPUs (AMD EPYC).", "phono3py and FourPhonon, phonon Boltzmann transport with three-phonon scattering and randomly sampled four-phonon processes, after a fit of force constants to given forces (30 atoms, 147 three-phonon q-points): 3.8 min on 16 vCPUs (AMD EPYC).", "Together these used 14 vCPU-hours."]}}